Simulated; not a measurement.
{"formula": "LiNiSnO4", "space_group": "Imma", "property": "refractive index and optical absorption", "method": {"name": "r²SCAN+U by independent particles, moved to HSE06's gap, without excitons, local fields, phonons or spin–orbit coupling", "program": "dft", "known_error": "We have no test on magnets, and in our tests on 54 other crystals with direct gaps over 1.2 eV, it missed the refractive index measured below the gap by 3% on average."}, "notes": ["HSE06 can hold up moments and open a false gap in a compound that is really a metal, as many with one d electron or a mixed valence are.", "The onsets share the error of HSE06's gap. In our tests on 44 magnetic insulators of 3d metals, HSE06 missed the measured gap, mostly an edge of absorption, by 0.7 eV on average, and was usually too wide.", "Coordinates of k are in the reciprocal axes of the conventional cell.", "The remaining notes are on the crystal's structure and ground state.", "In our tests on oxides, the gap in r²SCAN with a U missed measured ones by 0.5 eV on average, and was about as often too wide as too narrow.", "r²SCAN+U can choose the wrong magnetic order, or give one to a crystal that really has none."], "caution": "Some of these results are doubtful; see the notes after them.", "structure": {"cell": {"a": 5.716, "b": 6.155, "c": 8.746}, "sites": [["Li", "4e", 0, 0.25, 0.6275], ["Ni", "4c", 0.25, 0.25, 0.25], ["Sn", "4a", 0, 0, 0], ["O", "8h", 0, 0.0419, 0.2387], ["O", "8i", 0.2372, 0.25, 0.0042]], "relaxed_in": "r²SCAN+U (U = 2.4 eV on Ni)", "starting_structure": "a calculated one from the Materials Project"}, "values": {"refractive_index_at_long_wavelengths": 2.12, "electronic_permittivity": 4.51, "refractive_index_at_589_nm": 2.37, "refractive_index_at_589_nm_by_polarisation": {"along a": 2.46, "along b": 2.36, "along c": 2.28}, "birefringence_at_long_wavelengths": 0.233, "birefringence_at_589_nm": 0.184, "abbe_number": null, "onset_of_direct_absorption_at_1_per_μm_eV": 2.38, "onset_above_band_gap_eV": 0.33, "onset_of_direct_absorption_at_10_per_μm_eV": 2.45, "direct_absorption_at_589_nm_per_μm": 0, "efficiency_of_an_ideal_solar_cell_0.5_μm_thick_by_direct_absorption_percent": 12.3}, "ground_state": {"method": "r²SCAN+U", "program": "dft", "energy_above_hull_meV_per_atom": 40, "magnetic_order": "ferromagnetic"}, "notes_on_the_results": {"notes": ["Every transition is moved up by 1.53 eV, which makes the least direct gap 2.38 eV, as in HSE06. The band gap in HSE06 is 2.05 eV, and without phonons nothing is absorbed between the two.", "The transition across r²SCAN+U's least direct gap, at a point near k = (0.5, 0.28, 0.5), is forbidden or nearly so: its Kane energy 2|p|²/m is under 0.01 eV. The first transition at that point whose mean Kane energy is 1 eV or more lies 1.78 eV higher. But absorption is strong just above that gap, so the transition across the least direct gap doesn't describe the edge.", "The polarisations' onsets lie close together: their spread, from where one reaches 1 per μm to where all do, is 0.05 eV.", "Up to 9 eV, the mean ε₂, smoothed by 0.1 eV, has peaks of 3.4 at 2.6 eV, 4.4 at 4.2 eV and 3.8 at 5.8 eV.", "The mean index rises by 0.2838 from 656 to 486 nm, for an Abbe number of 4.8, which doesn't count, since the crystal absorbs at or near those wavelengths.", "Sunlight (AM1.5G) offers 13.6 mA/cm² above the band gap of 2.05 eV, of which a film 500 nm thick on a mirror, with no reflection at its front, absorbs 7.7 by direct transitions. With only the radiative loss of a perfect absorber with that gap, a film's efficiency would be 12.3%. With so indirect a gap a real film also absorbs with a phonon's help, as silicon does, and could be far more efficient. That is as uncertain as the absorption near the edge.", "The shift exceeds the gap that it corrects, so the strength of the absorption near the edge is uncertain. Where that absorption is strong, the index is uncertain too, even at long wavelengths. In a magnet one shift for all transitions is crude, and those within an ion's own shell, which colour many such crystals, are missing.", "The remaining notes are on the crystal's structure and ground state.", "Learned potentials relaxed some other structures of this formula and put them higher, and DFT didn't calculate them, so one may still be lower."]}, "run_times": {"this_property": ["HSE06 single point with band energies (14 atoms, 48 k-points, bands at 6 k-points, spin-polarised): 42 s on 16 vCPUs (Intel Xeon Platinum 8488C).", "r²SCAN+U single point with independent-particle optics (14 atoms, 320 k-points, 80-point k-mesh for the optics, 107 bands, k·p interpolation between the k-points, spin-polarised): 50 s on 16 vCPUs (Intel Xeon).", "r²SCAN+U single point with independent-particle optics (14 atoms, 320 k-points, 1 k-point for the optics, 28 empty bands, spin-polarised): 34 s on 16 vCPUs (Intel Xeon).", "Together these used 34 vCPU-minutes."]}}